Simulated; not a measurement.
{"formula": "BAsO3", "space_group": "P-1", "property": "band gap", "method": {"name": "HSE06, without phonons or spin–orbit coupling, but for the values that name the coupling", "program": "dft", "known_error": "In our tests on crystals other than halides to which it gave 4 to 6 eV, HSE06 missed 14 measured band gaps by 0.4 eV on average, nearly always too narrow, and 28 edges of absorption by as much, either way."}, "notes": ["HSE06's band edges were sought on its k-mesh, at points where the ground state's bands lie at or near their edges, and where its own levels pointed to a narrower gap. So a place that symmetry doesn't fix is usually taken from those bands, and is only rough.", "Coordinates of k are in the reciprocal axes of the conventional cell."], "structure": {"cell": {"a": 4.592, "b": 4.781, "c": 5.868, "alpha": 82.52, "beta": 75.18, "gamma": 87.81}, "sites": [["B", "2i", 0.2062, 0.0171, 0.2176], ["As", "2i", 0.2925, 0.3212, 0.7677], ["O", "2i", 0.0134, 0.7991, 0.3297], ["O", "2i", 0.1164, 0.2457, 0.0822], ["O", "2i", 0.497, 0.0069, 0.2392]], "relaxed_in": "r²SCAN+rVV10", "starting_structure": "a calculated one from the Alexandria database"}, "values": {"band_gap_eV": 5.57, "gap_type": "indirect", "valence_top_at": "near k = (−0.02, 0.43, 0.21)", "conduction_bottom_at": "near k = (0.42, 0.05, 0.3)", "least_direct_gap_eV": 5.79, "least_direct_gap_at": "near k = (−0.09, 0.43, 0.12)", "band_gap_with_spin_orbit_eV": 5.56}, "ground_state": {"method": "r²SCAN+rVV10", "program": "dft", "energy_above_hull_meV_per_atom": 59, "band_gap_eV": 4.61, "magnetic_order": "none"}, "notes_on_the_results": {"notes": ["The gap with spin–orbit coupling is HSE06's, less the 0.01 eV that the coupling takes from the gap in r²SCAN on this structure.", "The remaining notes are on the crystal's structure and ground state.", "Another structure of this formula, one from OQMD in space group P2_1/c, whose strongest bonds, judged by their lengths, form layers, lies 15 meV per atom below the crystal."]}, "run_times": {"this_property": ["HSE06 single point with band energies (10 atoms, 48 k-points, bands at 8 k-points): 11 s on 16 vCPUs (AMD EPYC).", "r²SCAN single point (10 atoms, 75 k-points): 7 s on 4 vCPUs (AMD EPYC).", "r²SCAN single point (10 atoms, 320 k-points): 7 s on 16 vCPUs (AMD EPYC).", "r²SCAN single point with band energies (10 atoms, 75 k-points, bands at 276 k-points): 8 s on 16 vCPUs (AMD EPYC).", "r²SCAN single point with band energies, 2 runs (10 atoms, 75 k-points): 8 s (bands at 15 k-points) and 11 s (bands at 68 k-points) on 4 vCPUs (AMD EPYC).", "r²SCAN+SOC single point with band energies (10 atoms, 75 k-points, with a search for the band edges over many further k-points): 11 s on 16 vCPUs (AMD EPYC).", "Together these used 12 vCPU-minutes.", "Of these, the runs added for a study of the band edges with spin–orbit coupling (methods run: r²SCAN, r²SCAN+SOC) used 8.7 vCPU-minutes.", "A calculation may also rest on runs that weren't added for it."]}}